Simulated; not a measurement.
{"formula": "Y2AgAuSe4", "space_group": "P-6m2", "property": "large polarons", "method": {"name": "r²SCAN+rVV10, by Fröhlich's model and Feynman's solution of it, from the band masses, the Born charges and the vibrations at Γ, with the response to a field in r²SCAN", "program": "dft", "known_error": "In our tests on six simple semiconductors and halides, the electrons' coupling lay within 20% of the value that follows from measurements in five (listed by Devreese, arXiv:cond-mat/0004497) and was half of it in CuCl (whose measured phonon we took from memory), and holes, edges of d or f bands and compounds of Pb, Bi or Po weren't tested."}, "notes": ["Spin–orbit coupling is left out. Where an edge is made of the levels of Au or Se, other than s levels, it can change that carrier's mass severalfold, and the other values change with the mass.", "Masses are in electron masses, at the polar phonons' energy from each band edge, and α is the Fröhlich coupling. The model leaves out short-range forces, which can trap a carrier whatever its α.", "The remaining notes are on the crystal's structure and ground state.", "r²SCAN+rVV10 puts Cu's and Ag's filled d levels too high, so such a compound's gap is typically 0.6 to 1.1 eV too narrow, and can close.", "With spin–orbit coupling a gap in r²SCAN+rVV10 is usually too narrow, so it needn't be nearer the real one than the gap without."], "caution": "Some of these results are doubtful; see the notes after them.", "values": {"electron_frohlich_coupling": null, "electron_polaron_binding_meV": null, "electron_polaron_mass_m_e": null, "hole_frohlich_coupling": null, "hole_polaron_binding_meV": null, "hole_polaron_mass_m_e": null, "mean_longitudinal_polar_phonon_meV": null}, "structure": {"cell": {"a": 4.192, "c": 15.698}, "sites": [["Ag", "1a", 0, 0, 0], ["Y", "2h", "1/3", "2/3", 0.2522], ["Au", "1f", "2/3", "1/3", 0.5], ["Se", "2g", 0, 0, 0.1561], ["Se", "2i", "2/3", "1/3", 0.3474]], "relaxed_in": "r²SCAN+rVV10", "starting_structure": "a calculated one from the Open Quantum Materials Database"}, "ground_state": {"method": "r²SCAN+rVV10", "program": "dft", "energy_above_hull_meV_per_atom": 136, "magnetic_order": "none"}, "notes_on_the_results": {"notes": ["A vibration at Γ is too near zero to tell whether the crystal would distort. It lies at 12i cm⁻¹, and its kinetic energy is 64% Se and 36% Y.", "ε∞ is 5.88. What follows is for the undistorted crystal, and leaves out any vibration that stays imaginary with the long wave's own field. By the others, 1/ε∞ − 1/ε₀, as a mean over directions, is 0.0670. The longitudinal polar modes that screen most lie between 24 and 34 meV. Of all this, only ε∞ counts as a value.", "Electrons, at Γ: the conductivity mass is 0.32, and α uses ⟨√m⟩² = 0.43. Summed over the polar modes, α is 1.09, and with a mean phonon of 27 meV the length √(ħ/2mω) is 18.1 Å. The polaron is bound by 29.6 meV, and its mass is 0.40. With the band's anisotropy, the coupling is taken to add to the polaron's mass as α = 1.33 would in a round band. By direction and band, the masses run from about 0.13 to 1.0 or more, so one mass stands for them only roughly. None of these numbers for the electrons counts as a value, since the crystal may distort, and since in r²SCAN+rVV10 another valley at M, or a flat stretch of the band, lies within 0.05 eV of their edge, and the model leaves that out.", "Holes, at Γ: the conductivity mass is 0.56, and α uses ⟨√m⟩² = 0.52, over 2 bands. Summed over the polar modes, α is 1.09, and with a mean phonon of 27 meV the length √(ħ/2mω) is 16.6 Å. The polaron is bound by 29.7 meV, and its mass is 0.68. By direction and band, the masses run from about 0.28 to 0.85 or more, so one mass stands for them only roughly. None of these numbers for the holes counts as a value, since the crystal may distort."]}, "run_times": {"this_property": ["r²SCAN+rVV10 finite-difference Γ-point phonons with their ground state (8 atoms, 98 k-points): 67 s on 16 vCPUs (Intel Xeon).", "r²SCAN DFPT permittivity and Born charges with their ground state (8 atoms, 98 k-points, further k-points of its own for the field's response): 39 s on 16 vCPUs (Intel Xeon).", "r²SCAN+rVV10 single point with band energies, 4 runs (8 atoms, 72 k-points): from 7 s (bands at 5 k-points) to 47 s (bands at 42 k-points) on 4 vCPUs (Intel Xeon), summing to 87 s.", "Together these used 34 vCPU-minutes."]}}